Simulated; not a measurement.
{"formula": "CsCeGeTe3", "space_group": "Cmcm", "property": "altermagnetism and spin splitting", "method": {"name": "r²SCAN+rVV10", "program": "dft", "known_error": "Its classing of a given order agreed with a second analysis for all 137 antiferromagnets in our tests, so it is as sure as the calculated order and structure."}, "notes": ["The values leave out spin–orbit coupling.", "The remaining notes are on the crystal's structure and ground state.", "r²SCAN leaves the 4f electron of trivalent Ce at the Fermi level, which can make an insulator a metal. A partly filled 4f shell has several states in r²SCAN, and a calculation can end in one that is up to 0.1 eV per atom above the lowest.", "Beside the open 4f shell of trivalent Ce, Eu or Yb, the gap in r²SCAN+rVV10 usually opens at the 4f levels, and was 4 to 8 times too narrow in our tests on five oxides.", "r²SCAN+rVV10 can choose the wrong magnetic order, or give one to a crystal that really has none."], "caution": "Some of these results are doubtful; see the notes after them.", "structure": {"cell": {"a": 4.919, "b": 15.763, "c": 12.255}, "sites": [["Cs", "4c", 0, 0.2528, 0.25], ["Ce", "4a", 0, 0, 0], ["Ge", "4c", 0, 0.5337, 0.25], ["Te", "4c", 0, 0.9404, 0.25], ["Te", "8f", 0, 0.3713, 0.5534]], "relaxed_in": "r²SCAN+rVV10", "starting_structure": "a calculated one from the Open Quantum Materials Database"}, "values": {"is_altermagnet": false, "largest_spin_moment_within_a_sphere_μB": 1.06, "best_other_order_less_best_altermagnet_meV_per_magnetic_atom": -0.7}, "ground_state": {"method": "r²SCAN+rVV10", "program": "dft", "energy_above_hull_meV_per_atom": 111, "magnetic_order": "antiferromagnetic"}, "notes_on_the_results": {"notes": ["In the calculated order, spins are opposed in all of the Ce–Ce pairs at 4.92 Å and in all at 6.13 Å. The real crystal's pattern can be another.", "It isn't an altermagnet, since a translation takes one spin's atoms to the other's, which makes the two spins' bands the same at every k-point. Of the orders that were searched, the best altermagnet lies within 1 meV per Ce of it, which is too close to rank. That compares the best order of each sort on the structure and k-points of the search's rougher runs, and so leaves out what each gains by relaxing.", "The remaining notes are on the crystal's structure and ground state.", "The ground state's band edges weren't searched for again with spin–orbit coupling, so its gap with that may be too wide."]}}